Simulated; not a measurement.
{"formula": "SiP", "space_group": "C2/m", "property": "relaxed structure and formation energy", "method": {"name": "r²SCAN+rVV10", "program": "dft", "known_error": "On layered crystals in our tests, it missed measured formation enthalpies by 0.08 eV per atom and volumes by 1.9% on average. Its competing phases and elements may have used any of our builds. Put on one zero, their energies agreed within 0.13 meV per atom in nine of ten, but about one magnetic run in fifty ended in another state."}, "notes": ["The hull is built from a list of measured and predicted phases of these elements, in the same method. Most of those were relaxed by a learned potential and then loosely by DFT, which in a few left the potential's cell as it was.", "A label such as Si1 counts that element's sites, in the structure's order.", "The formation energy is relative to diamond Si and black P (measured enthalpies usually start from red P or else from white P, which lies higher).", "The gap in r²SCAN+rVV10 is typically 20 to 30% too narrow, by our tests."], "values": {"formation_energy_eV_per_atom": -0.171, "energy_above_hull_meV_per_atom": 0, "cohesive_energy_eV_per_atom": 4.35, "band_gap_eV": 1.17, "gap_is_direct": false, "least_direct_gap_eV": 1.3, "density_g_per_cm3": 2.37, "volume_Å3_per_atom": 20.71, "magnetic_order": "none", "dimensions_of_bonding": 2, "is_polar": false, "nearest_neighbours_Å": {"Si–P": 2.26}, "neighbours": {"Si1": "3 P (2 at 2.28 and 1 at 2.29 Å) and 1 Si at 2.35 Å [SiP₃, with angles of 101 and 115°]", "Si2": "3 P (1 at 2.26 and 2 at 2.27 Å) and 1 Si at 2.34 Å [SiP₃, with angles of 102 and 109°]", "Si3": "3 P (1 at 2.26 and 2 at 2.27 Å) and 1 Si at 2.34 Å [SiP₃, with angles of 102 and 109°]", "P1": "3 Si (2 at 2.27 and 1 at 2.29 Å)", "P2": "3 Si (1 at 2.26 and 2 at 2.27 Å)", "P3": "3 Si (1 at 2.26 and 2 at 2.28 Å)"}, "lowest_mixture_of_other_formulas": [{"formula": "Si3P4", "space_group": "P-43m", "share_of_atoms": 0.875, "formation_energy_eV_per_atom": -0.148, "structure_is_from": "Alexandria"}, {"formula": "Si", "share_of_atoms": 0.125}], "energy_above_that_mixture_meV_per_atom": -42}, "measured": ["Measured on SiP (Cmc21): band gap 1.71 eV.", "Measured on SiP (Cmc21): density 2.4 g/cm³ (powder).", "Measured on SiP (Cmc21): formation enthalpy -62 kJ/mol (298 K, relative to white phosphorus).", "Measured on SiP (Cmc21): formation enthalpy -61.9 kJ/mol (298 K).", "Measured on SiP (Cmc21): formation enthalpy -62 kJ/mol, or -0.321 eV/atom (298 K, relative to white phosphorus).", "Measured on SiP (Cmc21): volume 20.64 Å³/atom (293 K, diffraction)."], "structure": {"cell": {"a": 15.845, "b": 3.523, "c": 9.346, "beta": 107.67}, "sites": [["Si", "4i", 0.0686, 0, 0.0941], ["Si", "4i", 0.2597, 0, 0.7059], ["Si", "4i", 0.3676, 0, 0.5818], ["P", "4i", 0.0427, 0, 0.3226], ["P", "4i", 0.3342, 0, 0.3289], ["P", "4i", 0.3501, 0, 0.9458]], "relaxed_in": "r²SCAN+rVV10", "before_relaxation": {"source": "a calculated one from the Alexandria database", "space_group": "C2/m", "cell": {"a": 17.361, "b": 3.533, "c": 9.943, "beta": 113.42}, "sites": [["Si", "4i", 0.0673, 0, 0.0964], ["Si", "4i", 0.2661, 0, 0.6992], ["Si", "4i", 0.3624, 0, 0.5867], ["P", "4i", 0.05, 0, 0.3146], ["P", "4i", 0.3232, 0, 0.3395], ["P", "4i", 0.3585, 0, 0.9377]]}}, "notes_on_the_results": {"notes": ["DFT reaches this structure both by itself and after a learned potential has taken the relaxation's first steps. No distortion of lower symmetry was looked for, except any that an order of spins or orbitals brings, so the crystal may be unstable against one.", "Through its 3 P, each Si shares corners with 6 Si (Si–P–Si 93 to 102°).", "The strongest bonds, judged by their lengths, form layers, and the shortest contact between those is P–P at 3.67 Å.", "Another structure of this formula, a measured one (COD 7229436) in space group Cmc2_1, lies 1 meV per atom below the crystal, which counts as a tie, and has nearly the same volume.", "No moments survive from a start with parallel spins.", "The band gap is indirect, from a point near k = (1, 0.07, 0) to a point near k = (0.18, 0.36, 0.47). The least direct gap lies at the zone-boundary point k = (1, 0, 0). Here k is in the reciprocal axes of the conventional cell."]}, "run_times": {"relaxation_and_ground_state": ["The learned potential PET-MAD, first guess at the structure, which DFT may not use (12 atoms): 18 s on 4 vCPUs (Intel Xeon).", "r²SCAN+rVV10 single point (12 atoms, 60 k-points, spin-polarised): 5 s on 16 vCPUs (AMD EPYC).", "r²SCAN+rVV10 single point (12 atoms, 40 k-points, spin-polarised): 11 s on 4 vCPUs (AMD EPYC).", "r²SCAN+rVV10 relaxation, 2 runs (12 atoms): 6 s (60 k-points, 8 steps) and 9 s (180 k-points, 2 steps) on 16 vCPUs (AMD EPYC).", "r²SCAN+rVV10 relaxation, 3 runs (12 atoms, 24 k-points): from 11 s (4 steps) to 17 s (7 steps) on 4 vCPUs (AMD EPYC), summing to 41 s.", "r²SCAN+rVV10 single point with band energies, 2 runs (12 atoms, 60 k-points): 4 s (bands at 55 k-points) and 8 s (bands at 100 k-points) on 16 vCPUs (AMD EPYC).", "r²SCAN+rVV10 single point with band energies (12 atoms, 60 k-points, bands at 10 k-points): 10 s on 4 vCPUs (AMD EPYC).", "Together these used 14 vCPU-minutes."]}}